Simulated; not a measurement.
{"formula": "Ac2NiO4", "space_group": "I4/mmm", "property": "electric field gradients and quadrupole couplings", "method": {"name": "r²SCAN+U (U = 2.4 eV on Ni)", "program": "our DFT code", "known_error": "In our tests on 74 crystals, none a known magnet or with a U, 83 quadrupole couplings lay typically 10% from the measured ones, but small ones can be far off, and in four salts with nearly degenerate d orbitals Fe's Mössbauer splittings were mostly 1.6 to 3 times too large."}, "notes": ["The gradients are for atoms at rest. Vzz is the tensor's principal value of largest size. A coupling is the size of eQVzz/h, for the isotope's tabulated quadrupole moment Q (Stone, IAEA, INDC(NDS)-0833, 2021). A site's number counts its element's sites in the structure's order.", "The gradient at Ni is less sure than the known error says. In our repeats of gradients over 0.3 × 10²¹ V/m² that passed our other checks, our DFT code's and VASP's sizes differed by over a quarter at 17 of 48 sites of Ni and 12 of 44 of Ir, against 4% of all others.", "We haven't compared a gradient at Ac with measurement, so the known error doesn't cover it.", "The gradients are those of the magnetic state, whose order, uneven filling of the orbitals or slight distortion can give a site a gradient or an asymmetry that the structure's symmetry forbids. Where it makes a site's atoms differ, the largest is given. An NQR line leaves out the hyperfine field of that order, which would split it.", "The values leave out spin–orbit coupling.", "The remaining notes are on the crystal's structure and ground state.", "In our tests on oxides of divalent Mn or Ni, the gap in r²SCAN with a U was mostly too narrow, by up to 1.8 eV.", "r²SCAN+U can choose the wrong magnetic order, or give one to a crystal that really has none."], "values": {"sites": {"Ni": {"Vzz_1e21_V_per_m2": 10.6, "asymmetry": 0.0, "isotope": "61Ni", "quadrupole_coupling_size_MHz": 41.4, "highest_NQR_line_MHz": 20.7}, "Ac": {"Vzz_1e21_V_per_m2": -25.1, "asymmetry": 0.0}, "O1": {"Vzz_1e21_V_per_m2": 4.49, "asymmetry": 0.24, "Vzz_axis": "at right angles to c (towards a neighbouring Ni)", "isotope": "17O", "quadrupole_coupling_size_MHz": 2.78, "highest_NQR_line_MHz": 0.825}, "O2": {"Vzz_1e21_V_per_m2": -0.51, "asymmetry": 0.0, "Vzz_axis": "along c (along its bonds to Ac and Ni)", "isotope": "17O", "quadrupole_coupling_size_MHz": 0.318, "highest_NQR_line_MHz": 0.095}}}, "structure": {"cell": {"a": 3.947, "c": 13.11}, "sites": [["Ni", "2a", 0, 0, 0], ["Ac", "4e", 0, 0, 0.3643], ["O", "4c", 0, 0.5, 0], ["O", "4e", 0, 0, 0.1737]], "relaxed_in": "r²SCAN+U (U = 2.4 eV on Ni)", "starting_structure": "a calculated one from the Alexandria database"}, "ground_state": {"method": "r²SCAN+U", "program": "our DFT code", "energy_above_hull_meV_per_atom": 0, "magnetic_order": "antiferromagnetic"}, "notes_on_the_results": {"notes": ["By Löwdin's projections, O1's p orbital along the axis of Vzz holds 1.64 electrons, and the two across it 1.68 each on average; O2's p orbital along the axis of Vzz holds 1.65 electrons, and the two across it 1.63 each on average. These counts move charge from anions to cations, so they compare only between sites with like neighbours, and to about 0.03 electron. In our tests an imbalance of under 0.2 electron followed the gradient poorly."]}, "run_times": {"this_property": ["Our DFT code, r²SCAN+U single point with electric field gradients (14 atoms, 200 k-points, spin-polarised): 14 s on 16 vCPUs (AMD EPYC).", "Our DFT code, r²SCAN+U single point (14 atoms, 200 k-points, spin-polarised): 19 s on 16 vCPUs (AMD EPYC).", "Together these used 8.8 vCPU-minutes."]}}